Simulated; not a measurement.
{"formula": "Y4Co4Ga", "space_group": "C2/m", "property": "phonon-limited electrical resistivity", "method": {"name": "An attempt at harmonic phonons and their coupling to the electrons by linear response in r²SCAN, without spin–orbit coupling, and then at the Boltzmann equation, whose result our own script scales to the converged plasma energy", "program": "dft", "known_error": "In our tests it gave 0.35 to 1.6 times the measured resistivities of 37 compounds, and typically 0.85 times."}, "notes": ["The DFT code relaxed the crystal again in r²SCAN, where its volume is 3.6% smaller, its cell's proportions change by 7% and its atoms move by up to 0.16 Å. Linear response gave its harmonic phonons and their coupling to the electrons, on a mesh that stands for a supercell 13 Å wide. The electrons' smearing of 0.4 eV, with which the phonons were calculated, can hide a weak charge-density wave. For the sums over the Fermi surface, the phonons and their coupling were interpolated onto a much denser mesh.", "Spin fluctuations are left out, and if they are strong here they would add to the resistivity.", "The remaining notes are on the crystal's structure and ground state.", "r²SCAN puts the magnetic metals Cr, Fe and Co too low in energy beside many of their compounds, so one that has been made can seem unstable, most of all where that element is among its competing phases.", "r²SCAN can give a metal moments that are too large, or that the real one lacks, and can choose the wrong order."], "caution": "Some of these results are doubtful; see the notes after them.", "structure": {"cell": {"a": 10.228, "b": 4.234, "c": 8.598, "beta": 108.3}, "sites": [["Y", "4i", 0.112, 0, 0.3807], ["Y", "4i", 0.2319, 0, 0.8366], ["Co", "4i", 0.4211, 0, 0.3746], ["Co", "4i", 0.4689, 0, 0.131], ["Ga", "2a", 0, 0, 0]], "relaxed_in": "r²SCAN", "starting_structure": "a calculated one from the Materials Project"}, "values": {"resistivity_300K_microohm_cm": null}, "ground_state": {"method": "r²SCAN", "program": "dft", "energy_above_hull_meV_per_atom": 56, "magnetic_order": "ferromagnetic", "kind_of_order_is_decided_in_this_method": false}, "notes_on_the_results": {"notes": ["No value is given. The ground state has moments, which a run in PBEsol didn't keep, and this calculation is of the crystal without them.", "The run's numbers follow all the same. They may be far off.", "By the Boltzmann equation, phonons give a perfect crystal 132 μΩ cm at 300 K, as the inverse of its mean conductivity. Its principal values are 82.6 along b, 165 at 23° to c and 216 at 2° to a.", "Carriers, in r²SCAN: a plasma energy of 2.12 eV, 0.98 states per eV per atom at the Fermi level, and a root mean square speed of 0.18 × 10⁶ m/s. The plasma energy is a root mean square over directions. Its principal values are 1.64 at 3° to a, 1.95 at 18° to c and 2.63 along b.", "Scattering: λ = 0.64, and λ_tr = 0.60 with each collision counted by how much it turns the current. Half of λ_tr comes from phonons under 16.1 meV. The lifetime, by Drude's formula, is 8.29 fs.", "In μΩ cm, the resistivity is 1207 λ_tr over the square of the plasma energy in eV, times 0.96 for how fully 300 K excites the phonons, and times 0.85 for the rest: the current favours the states that scatter least, and the bands change within kT of the Fermi level. With only the temperature and the phonons' excitation changed, as in Ziman's formula, it rises by 0.359% per K at 300 K, and falls to 21.4 μΩ cm at 77 K, where that formula errs high. Half of the resistivity at 77 K comes from phonons under 14.5 meV.", "The mean free path, weighted by the current, is 2.09 nm. That is so short that a real crystal's resistivity would begin to saturate, below this value. A square wire 8 nm wide along b, the best of three directions at right angles, would have 98.3 μΩ cm, if its walls scatter every electron diffusely. Wires in other directions may differ: in our two tests on cubic metals, they gave up to 7% more in NiAl, and about twice as much in ReO₃.", "By Drude's formula, the resistivity is scaled from the plasma energy on the Fermi surface's mesh to the converged one. The mean free path isn't scaled, and its change with the mesh isn't given. With an eighth of the points on the mesh for the Fermi surface, the resistivity comes out within 1%, and the wire's differs by under 1%. The density of states on the mesh for the Fermi surface is 5% above the converged one, so λ is probably about as much too high. The figure that is given for the states at the Fermi level is the converged one, and not the mesh's. The phonons' own mesh wasn't refined. The phonons were calculated directly at none of the wavevectors that would double the primitive cell, so an instability there could be missed.", "The remaining notes are on the crystal's structure and ground state.", "The magnetic order is undecided, since the lowest states are too close to rank with confidence."]}, "run_times": {"this_property": ["r²SCAN single point (9 atoms, 60 k-points): 8 s on 4 vCPUs (AMD EPYC).", "r²SCAN single point (9 atoms, 576 k-points): 13 s on 16 vCPUs (AMD EPYC).", "r²SCAN relaxation (9 atoms, 240 k-points, 8 steps): 16 s on 16 vCPUs (AMD EPYC).", "r²SCAN DFPT electron–phonon coupling with its ground state, Boltzmann resistivity and Eliashberg equations (9 atoms, 405 k-points, 15-point q-mesh, 3,240-point fine k- and q-mesh): 2.7 h on 60 vCPUs (Intel Xeon).", "Together these used 160 vCPU-hours."]}}